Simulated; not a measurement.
{"formula": "K3TiF8", "space_group": "Cmcm", "property": "relaxed structure and formation energy", "method": {"name": "r²SCAN", "program": "dft", "known_error": "On oxides and halides in our tests, it missed measured formation enthalpies by 0.07 eV per atom and volumes by 1% on average. Its competing phases and elements may have used any of our builds. Put on one zero, their energies agreed within 0.13 meV per atom in nine of ten, but about one magnetic run in fifty ended in another state."}, "notes": ["A learned potential took the relaxation's first steps, and DFT finished it. No distortion of lower symmetry was looked for, except any that an order of spins or orbitals brings, so the crystal may be unstable against one.", "The hull is built from a list of measured and predicted phases of these elements, in the same method. Most of those were relaxed by a learned potential and then loosely by DFT, which in a few left the potential's cell as it was.", "In our tests the cohesive energies of 22 transition metals missed by 0.4 eV per atom on average, and a compound carries its elements' errors in proportion.", "A label such as K1 counts that element's sites, in the structure's order.", "The formation energy is relative to bcc K, ω-Ti (lower in r²SCAN than its usual form) and F₂ molecules.", "Our list of phases has no other structure of this formula, so none was compared.", "Where the moments lie on non-metals, the gap in r²SCAN can be far narrower than a hybrid functional's.", "r²SCAN can choose the wrong magnetic order, or give one to a crystal that really has none."], "caution": "Some of these results are doubtful; see the notes after them.", "structure": {"cell": {"a": 7.954, "b": 15.336, "c": 6.689}, "sites": [["K", "4c", 0, 0.1897, 0.25], ["K", "8g", 0.2481, 0.4189, 0.25], ["Ti", "4c", 0, 0.6666, 0.25], ["F", "8f", 0, 0.0632, 0.5045], ["F", "8f", 0, 0.3374, 0.0316], ["F", "8g", 0.166, 0.753, 0.25], ["F", "8g", 0.1687, 0.5818, 0.25]], "relaxed_in": "r²SCAN", "before_relaxation": {"source": "a guess, made by putting other elements into another crystal's structure, and relaxing or resizing it with learned potentials", "space_group": "Cmcm", "cell": {"a": 7.845, "b": 15.15, "c": 6.878}, "sites": [["K", "4c", 0, 0.1845, 0.25], ["K", "8g", 0.2442, 0.4181, 0.25], ["Ti", "4c", 0, 0.6678, 0.25], ["F", "8f", 0, 0.0642, 0.5168], ["F", "8f", 0, 0.335, 0.0244], ["F", "8g", 0.1693, 0.7542, 0.25], ["F", "8g", 0.1714, 0.5822, 0.25]]}}, "values": {"formation_energy_eV_per_atom": -3.138, "energy_above_hull_meV_per_atom": 24, "cohesive_energy_eV_per_atom": 4.33, "band_gap_eV": 2.4, "gap_is_direct": true, "least_direct_gap_eV": 2.4, "density_g_per_cm3": 2.58, "volume_Å3_per_atom": 17.0, "magnetic_order": "ferromagnetic", "kind_of_order_is_decided_in_this_method": false, "net_moment_μB_per_formula_unit": 1.0, "dimensions_of_bonding": 3, "is_polar": false, "nearest_neighbours_Å": {"Ti–F": 1.87, "F–F": 1.94, "K–F": 2.58}, "neighbours": {"K1": "8 F at 2.58 to 3.11 Å [4 more F at 3.70 Å]", "K2": "6 F at 2.58 to 2.75 Å [KF₆ octahedron, angles 64 to 105°; 4 more F at 3.40 to 3.44 Å]", "Ti": "6 F (4 at 1.87 and 2 at 1.88 Å) [TiF₆ octahedron]", "F1": "1 F at 1.94 Å and 3 K (1 at 2.58 and 2 at 2.61 Å)", "F2": "1 Ti at 1.88 Å and 3 K (1 at 2.70 and 2 at 2.75 Å)", "F3": "1 Ti at 1.87 Å and 2 K at 2.63 and 2.83 Å", "F4": "1 Ti at 1.87 Å and 2 K at 2.58 and 3.11 Å"}, "shortest_distances_of_other_pairs_Å": {"K–K": 3.95, "K–Ti": 3.99}, "lowest_mixture_of_other_formulas": [{"formula": "K2TiF6", "space_group": "P-3m1", "share_of_atoms": 0.75, "formation_energy_eV_per_atom": -3.534, "structure_is_from": "the Materials Project"}, {"formula": "KF2", "space_group": "I4/mmm", "share_of_atoms": 0.25, "formation_energy_eV_per_atom": -2.048, "structure_is_from": "our own calculations"}], "energy_above_that_mixture_meV_per_atom": 24}, "notes_on_the_results": {"notes": ["Another state ties with parallel spins, which are shown by convention.", "The lowest orders that were compared lie within 1 meV per magnetic atom of each other, so in this method the crystal would order only below about 10 K, if at all, unless other pairs of spins couple more strongly.", "The relaxed crystal is itself among the listed phases, one built by analogy with a form of Na₃TiF₈.", "The magnetic order is undecided, since the lowest states are too close to rank with confidence.", "The gap depends on the order: in r²SCAN and on the same k-points, another state, with opposed spins and no net moment, has a gap that is 0.16 eV wider.", "The band gap is direct, at the zone-boundary point k = (0, 1, 0). Both edges of the gap belong to the minority spin. Here k is in the reciprocal axes of the conventional cell."]}, "run_times": {"relaxation_and_ground_state": ["The learned potential PET-MAD, first guess at the structure, which DFT may not use (24 atoms): 14 s on 4 vCPUs (AMD EPYC).", "r²SCAN single point, 7 runs (24 atoms): from 12 s (24 k-points, light settings) to 31 s (24 k-points, spin-polarised, light settings) on 4 vCPUs (Intel Xeon), summing to 2.9 min.", "r²SCAN single point, 9 runs (spin-polarised): from 13 s (24 atoms, 90 k-points) to 53 s (48 atoms, 24 k-points, light settings) on 16 vCPUs (Intel Xeon), summing to 4.1 min.", "r²SCAN relaxation (24 atoms, 24 k-points, spin-polarised, 5 steps): 15 s on 16 vCPUs (Intel Xeon).", "r²SCAN single point, 3 runs (24 atoms, 24 k-points, spin-polarised, light settings): 72 to 76 s each on 4 vCPUs (Intel Xeon), summing to 3.7 min.", "r²SCAN single point, 6 runs (48 atoms, spin-polarised, light settings): from 48 s (12 k-points) to 88 s (24 k-points) on 16 vCPUs (Intel Xeon), summing to 5.9 min.", "r²SCAN single point with band energies, 2 runs (24 atoms, 90 k-points, spin-polarised): 18 s (bands at 4 k-points) and 32 s (bands at 34 k-points) on 16 vCPUs (Intel Xeon).", "Together these used 3.4 vCPU-hours."]}}